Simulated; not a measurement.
{"formula": "K2Pb(SO4)2", "space_group": "R-3m", "property": "point defect", "of": {"defect": "F on O's site", "site": ["O", "6c", 0, 0, 0.3315]}, "method": {"name": "HSE06 supercell at one k-point, with the atoms held where r²SCAN left them after a search in PBEsol, and corrected for its size", "program": "VASP 6.6.1, with our DFT code for the band gap and the permittivities, and pydefect 0.10.1 for the correction", "known_error": "Twenty donors' levels were 0.13 eV from measured ones on average, but the eight deeper than 0.1 eV were 0.3 off and the worst 1.2."}, "notes": ["Charges from +1 to −1 were calculated, in a supercell of 78 atoms whose images lie 10.9 Å apart. There, at one mean-value k-point, away from Γ, VASP relaxed twelve defect structures with PBEsol, and then, with r²SCAN, the best at each charge that the defect held. A relaxation stops, often at its first step in the second functional, once it is predicted to gain under 4 meV more in the first or 8 meV in the second, and that gain is counted. One that runs out of steps may have up to 50 meV left. The size correction (after Kumagai and Oba) uses a static permittivity of 8 to 45 by axis. Of two sites it is on the one that is lowest at a charge of +1, by 0.15 eV in PBEsol. Its other charges were started only there, and on another site its levels may differ.", "Only the nearest neighbours are listed, so longer bonds may be left out.", "In such a compound of Pb, HSE06's gap may be too wide as well as too narrow, and the levels' depths err with it.", "The remaining notes are on the crystal's structure and ground state.", "The gap in r²SCAN is typically 20 to 30% too narrow, by our tests.", "With spin–orbit coupling a gap in r²SCAN is usually too narrow, so it needn't be nearer the real one than the gap without."], "caution": "Some of these results are doubtful; see the notes after them.", "structure": {"cell": {"a": 5.495, "c": 20.831}, "sites": [["K", "6c", 0, 0, 0.2019], ["Pb", "3a", 0, 0, 0], ["S", "6c", 0, 0, 0.4022], ["O", "6c", 0, 0, 0.3315], ["O", "18h", 0.1471, 0.8529, 0.5734]], "relaxed_in": "r²SCAN", "starting_structure": "a measured one from the Crystallography Open Database"}, "values": {"host_band_gap_eV": 6.07, "stable_charges": [1, -1], "transition_levels": [{"charges": "+1/-1", "above_valence_band_eV": 3.21, "below_conduction_band_eV": 2.86}]}, "ground_state": {"method": "r²SCAN", "program": "our DFT code", "energy_above_hull_meV_per_atom": 0, "magnetic_order": "none"}, "notes_on_the_results": {"notes": ["VASP then ran HSE06 on three of the defect's structures and on the perfect cell, with the atoms held. Those are the states that were stable in r²SCAN or might become so, and the hybrid hasn't tested any other charge. The valence-band top is the perfect cell's highest level, moved by r²SCAN's step from its k-point to the true top, and the gap of 6.1 eV is HSE06's by our DFT code. These values leave out spin–orbit coupling, which narrows the ground state's gap by 0.72 eV.", "As the Fermi level rises through the gap, the defect's charge goes from +1 to −1. (+1/−1) lies 3.21 eV above the valence-band top and 2.86 eV below the conduction-band bottom. It takes more than one electron at once (negative U), and there the charge 0 lies 0.98 eV higher.", "Counting from the valence-band top, the study from r²SCAN's energies, in the same gap, has (+1/−1) at 3.08 eV.", "At a charge of +1, it has 1 S at 1.61 Å, where O had 1 S at 1.47 Å. At a charge of −1, it has 2 Pb at 2.50 Å, 1 K at 2.52 Å and 6 O at 2.86 to 3.03 Å, where O had 1 S at 1.47 Å, 3 O at 2.43 Å and 1 K at 2.70 Å (of which 1 S is now 3.12 Å away), and lies 0.5 Å off the site, and one S atom has moved 1.2 Å away from the defect's site.", "At a charge of −1, HSE06 leaves a force of 0.8 eV/Å, net of any in the perfect cell, on an atom, so that state might gain up to some tenths of an eV by relaxing.", "The remaining notes are on the crystal's structure and ground state.", "Learned potentials relaxed some other structures of this formula and put them higher, and DFT didn't calculate them, so one may still be lower."]}, "run_times": {"this_property": ["Our DFT code, r²SCAN single point, 2 runs (13 atoms): 7 s (108 k-points) and 9 s (245 k-points) on 4 vCPUs (AMD EPYC).", "Our DFT code, HSE06 single point with band energies (13 atoms, 36 k-points, bands at 3 k-points): 33 s on 16 vCPUs (AMD EPYC).", "Our DFT code, r²SCAN single point with band energies (13 atoms, 108 k-points, bands at 4 k-points): 6 s on 4 vCPUs (AMD EPYC).", "Our DFT code, r²SCAN DFPT Γ-point phonons, permittivity and Born charges with their ground state (13 atoms, 108 k-points, further k-points of its own for the field's response): 24 s on 16 vCPUs (AMD EPYC).", "pydefect, finite-size charge corrections, 13 runs: 2 to 4 s each on 4 vCPUs (AMD EPYC), summing to 40 s.", "Its runs, timed or not, include those on the perfect crystal, and the semilocal search for the defect's structures."]}}